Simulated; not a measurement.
{"reaction": "B(iPr)3 → BH(iPr)2 + propene", "what": "β-Hydride elimination from iPr in triisopropylborane, in the gas", "ligands": {"iPr": "isopropyl"}, "about": "Each species is calculated as one uncharged molecule in vacuum, in its lowest form found, whatever its form in a real solid, liquid or vapour. Molecules are chosen to fill series, and some have never been made.", "series": ["β-Hydride elimination from iPr in M(iPr)3, in the gas", "β-Hydride elimination from X in BX3, in the gas", "β-Hydride elimination from iPr in B(iPr)Z2, in the gas"], "method": {"program": "The DFT code, in Gaussian basis sets, with all electrons and scalar relativity (X2C).", "structures": "Shapes, conformers and spins were searched with the learned potential OrbMol-v2. The lowest few of each spin were then relaxed in PBE0-D3(BJ), which also gave the harmonic vibrations. That used x2c-TZVPPall on C and H, and the energies' basis on other atoms.", "energies": "Single points on those structures, each with a search for lower electronic states, in x2c-TZVPPall (quadruple zeta from K on) with added diffuse functions, and with no counterpoise correction. Open shells are unrestricted, and so is a singlet where that lowers it. Each species has the spin that is lowest in ωB97M-V, which is the main method. ωB97M(2) is a double hybrid.", "CCSD(T)": "On restricted Hartree–Fock orbitals, in x2c-TZVPPall, plus MP2's change on going to x2c-QZVPPall with added diffuse functions. Hf to Hg instead have cc-pwCVTZ-PP and cc-pwCVQZ-PP, with core potentials. The valence is correlated, with any shells just under it, and the rest is frozen. It isn't extrapolated to a complete basis.", "thermal_terms": "An ideal gas at 1 bar, of rigid rotors with PBE0-D3(BJ)'s unscaled harmonic vibrations. The entropy of modes under about 100 cm⁻¹ is damped by Grimme's formula. Only one conformer counts, so entropies and free energies of floppy molecules are rough. All the methods share these terms, and the spin–orbit shift.", "charges_and_bond_orders": "Intrinsic charges and spin populations come from the DFT code's own form of intrinsic atomic orbitals, and bond orders are Wiberg–Mayer indices in similar orbitals.", "spin_orbit_coupling": "Only degenerate radicals' first-order lowering is counted, from their PBE0 orbitals, or for a free atom from the DFT code's built-in PBE atom."}, "check_against_measurements": "This kind of step is unchecked, as the check had no such case. On 16 measured enthalpies of reductive elimination (of H2, CH4, SiH4 or a halogen, mostly from groups 13 and 14), ωB97M-V is off by a mean of 11 kJ/mol (3.7%), and passes the marks that were set beforehand.", "check_of_the_search": "Of 139 random reactions that were searched again, with 2.5 times the effort and other random starts, 0 of 263 species and 2 of 32 saddles came out over 4 kJ/mol lower. The largest fall in a barrier was 41 kJ/mol (13%). The reaction enthalpies moved by a mean of 0.1 kJ/mol (0.04%). That leaves out 1 whose repeat hadn't ended.", "products_less_reactants": {"enthalpy_at_298_K_kJ_per_mol": {"ωB97M-V": 121.3, "PBE0-D3(BJ)": 130.4, "r²SCAN-D4": 121.2, "ωB97M(2)": 121.5, "CCSD(T)": 118.7}, "agreement": "The 5 values agree on its sign. They span 12 kJ/mol, or 10% of ωB97M-V's.", "its_parts_kJ_per_mol": {"ωB97M-V electronic energy": 136.2, "spin–orbit shift": 0.0, "PBE0-D3(BJ) zero-point energy": -17.0, "heating to 298 K": 2.1}, "PBE0-D3(BJ)_entropy_at_298_K_J_per_mol_K": 193, "ωB97M-V_Gibbs_energy_at_1_bar_kJ_per_mol": {"298 K": 64, "500 K": 24, "700 K": -16}, "D3(BJ)_dispersion's_part_of_PBE0's_value_kJ_per_mol": 21.6}, "barrier": {"path": "One step, in the reactant's spin, in which a hydrogen moves from the ligand's β carbon to the centre, through a four-membered ring. No other mechanism was searched, and one may be faster.", "search": "It's the lowest found in 32 tries with the learned potential OrbMol-v2, refined in PBE0-D3(BJ). It was followed downhill to both sides in PBE0-D3(BJ) too.", "check_against_measurements": "A check on 9 measured activation energies (of β-hydride elimination from alkyls of B, Al and Ga, and of the decay of SiH4, Si2H6 and GeH4) missed its marks, as only 5 gave a saddle in PBE0. With ωB97M-V added for such saddles, 9 of the same cases give one, and ωB97M-V is off by a mean of 10 kJ/mol (6.3%), and most on Si2H6, whose saddle lies under its products. Its changes between like molecules are 83% off, and too few are clear for a verdict.", "from_the_separate_reactants_to_the_saddle_without_tunnelling": {"enthalpy_at_298_K_kJ_per_mol": {"ωB97M-V": 129.5, "PBE0-D3(BJ)": 127.8, "r²SCAN-D4": 122.5, "ωB97M(2)": 131.6, "CCSD(T)": 130.5}, "agreement": "The 5 values agree on its sign. They span 9 kJ/mol, or 7% of ωB97M-V's.", "its_parts_kJ_per_mol": {"ωB97M-V electronic energy": 137.9, "spin–orbit shift": 0.0, "PBE0-D3(BJ) zero-point energy": -4.4, "heating to 298 K": -3.9}, "PBE0-D3(BJ)_entropy_at_298_K_J_per_mol_K": -17, "ωB97M-V_Gibbs_energy_at_1_bar_kJ_per_mol": {"298 K": 135, "500 K": 136, "700 K": 138}, "D3(BJ)_dispersion's_part_of_PBE0's_value_kJ_per_mol": -2.2}, "saddle_in_PBE0-D3(BJ)": {"imaginary_wavenumber_cm⁻¹": 168, "breaking": [{"bond": "C–H", "length_Å": 1.949, "order": 0.08}, {"bond": "B–C", "length_Å": 1.963, "order": 0.43}], "forming": [{"bond": "B–H", "length_Å": 1.228, "order": 0.81}], "moving_hydrogen's_intrinsic_charge_e": 0.06, "centre's_intrinsic_charge_e": -0.03, "atoms_Å": "B 0.000 0.000 0.000; C -0.872 -1.122 2.219; C -0.038 0.012 1.624; C -0.534 1.352 2.170; H -1.928 -1.007 1.966; H -0.804 -1.137 3.311; H -0.569 -2.106 1.854; H 0.983 -0.101 2.003; H 0.106 2.174 1.840; H -1.548 1.577 1.832; H -0.547 1.355 3.265; C -1.034 -0.540 -2.381; C -1.261 -0.525 -0.873; C -2.488 0.340 -0.584; H -1.930 -0.877 -2.911; H -0.219 -1.200 -2.691; H -0.804 0.466 -2.748; H -1.509 -1.550 -0.565; H -2.296 1.383 -0.852; H -2.772 0.322 0.468; H -3.354 0.004 -1.163; C 1.695 -0.083 -0.931; C 1.401 -1.311 -0.413; C 2.136 -1.914 0.739; H 0.282 1.137 -0.370; H 1.422 0.189 -1.939; H 2.415 0.559 -0.438; H 0.830 -1.999 -1.026; H 2.803 -2.690 0.351; H 1.472 -2.389 1.460; H 2.748 -1.180 1.260"}}, "rates": {"method": "Transition-state theory for this one path, with no tunnelling or recrossing. It's capped where the step or its reverse would outrun the collisions of hard spheres 5 Å across. It's the forward rate alone, in the high-pressure limit, so a small molecule at a reactor's pressure can be far slower, and a surface far faster. The rates aren't checked against measurements, and an error of 10 kJ/mol changes one 8-fold at 300 °C. The methods share their entropies, whose error can be tenfold too, and isn't in the spread.", "200 °C": {"log10_of_the_rate_per_s": {"ωB97M-V": -2.0, "PBE0-D3(BJ)": -1.8, "r²SCAN-D4": -1.3, "ωB97M(2)": -2.2, "CCSD(T)": -2.1}, "spread_across_methods_in_powers_of_ten": 1.0, "in_ωB97M-V": {"set_by": "the saddle", "ΔH_kJ_per_mol": 129, "log10_of_the_prefactor_of_exp(−ΔH/RT)_per_s": 12.2}}, "300 °C": {"log10_of_the_rate_per_s": {"ωB97M-V": 0.6, "PBE0-D3(BJ)": 0.8, "r²SCAN-D4": 1.3, "ωB97M(2)": 0.4, "CCSD(T)": 0.5}, "spread_across_methods_in_powers_of_ten": 0.8, "in_ωB97M-V": {"set_by": "the saddle", "ΔH_kJ_per_mol": 128, "log10_of_the_prefactor_of_exp(−ΔH/RT)_per_s": 12.3}}, "400 °C": {"log10_of_the_rate_per_s": {"ωB97M-V": 2.5, "PBE0-D3(BJ)": 2.6, "r²SCAN-D4": 3.0, "ωB97M(2)": 2.3, "CCSD(T)": 2.4}, "spread_across_methods_in_powers_of_ten": 0.7, "in_ωB97M-V": {"set_by": "the saddle", "ΔH_kJ_per_mol": 128, "log10_of_the_prefactor_of_exp(−ΔH/RT)_per_s": 12.4}}}, "species": [{"species": "B(iPr)3", "name": "triisopropylborane", "formula": "C9H21B", "spin": "singlet", "starts_relaxed": {"by the learned potential": 32, "by DFT, until clearly higher": 2}, "in_PBE0-D3(BJ)": {"bonds_to_the_centre": [{"ligand": "iPr", "count": 3, "distances_Å": {"B–C": 1.58}, "bond_order": 0.97, "relaxed_force_constant_N_per_m": 348, "ligand's_intrinsic_charge_e": -0.13}], "angles_degrees": {"C–B–C": [120]}, "centre's_charge_e": {"intrinsic": 0.37, "Bader": 1.96}, "dipole_moment_D": 0.0, "highest_filled_level_eV": -7.51, "orbital_gap_eV": 7.05, "zero_point_energy_kJ_per_mol": 749.3, "entropy_at_298_K_J_per_mol_K": 473, "strongest_harmonic_infrared_bands_[cm⁻¹,km/mol]": [[968, 112], [1352, 80], [3029, 261], [3097, 172], [3110, 196]], "atoms_Å": "B 0.000 0.000 0.000; C -0.529 -0.637 2.415; C -0.109 0.509 1.492; C -1.112 1.661 1.585; H -1.498 -1.049 2.121; H -0.620 -0.290 3.448; H 0.195 -1.456 2.406; H 0.860 0.882 1.843; H -0.813 2.515 0.971; H -2.107 1.349 1.255; H -1.204 2.013 2.616; C -1.028 -2.040 -1.139; C -1.273 -0.586 -0.730; C -1.615 0.262 -1.958; H -1.900 -2.449 -1.657; H -0.828 -2.680 -0.276; H -0.176 -2.123 -1.818; H -2.141 -0.569 -0.061; H -0.788 0.279 -2.672; H -1.842 1.297 -1.690; H -2.488 -0.143 -2.477; C 1.835 1.540 -0.873; C 1.380 0.083 -0.764; C 2.441 -0.752 -0.042; H 1.118 2.152 -1.427; H 2.796 1.609 -1.391; H 1.962 1.992 0.114; H 1.281 -0.312 -1.781; H 3.403 -0.688 -0.558; H 2.165 -1.808 0.009; H 2.594 -0.400 0.982"}}, {"species": "BH(iPr)2", "name": "diisopropylborane", "formula": "C6H15B", "spin": "singlet", "starts_relaxed": {"by the learned potential": 32, "by DFT, until clearly higher": 3}, "in_PBE0-D3(BJ)": {"bonds_to_the_centre": [{"ligand": "H", "count": 1, "distances_Å": {"B–H": 1.206}, "bond_order": 0.96, "relaxed_force_constant_N_per_m": 349, "ligand's_intrinsic_charge_e": 0.0}, {"ligand": "iPr", "count": 2, "distances_Å": {"B–C": 1.562}, "bond_order": 1.0, "relaxed_force_constant_N_per_m": 364, "ligand's_intrinsic_charge_e": -0.11}], "angles_degrees": {"C–B–C": [123], "C–B–H": [119]}, "centre's_charge_e": {"intrinsic": 0.22, "Bader": 1.95}, "dipole_moment_D": 0.64, "highest_filled_level_eV": -7.84, "orbital_gap_eV": 7.11, "zero_point_energy_kJ_per_mol": 523.0, "entropy_at_298_K_J_per_mol_K": 402, "strongest_harmonic_infrared_bands_[cm⁻¹,km/mol]": [[1501, 56], [2539, 115], [3030, 126], [3099, 101], [3110, 121]], "atoms_Å": "B 0.000 0.000 0.000; H 0.663 0.472 -0.891; C -1.662 2.006 -0.092; C -1.455 0.528 0.207; C -2.287 -0.341 -0.756; H -2.716 2.288 -0.009; H -1.095 2.640 0.594; H -1.332 2.245 -1.106; H -1.803 0.308 1.224; H -3.344 -0.070 -0.692; H -2.203 -1.407 -0.530; H -1.975 -0.192 -1.794; C 1.593 -2.055 0.179; C 0.637 -1.111 0.894; C 1.379 -0.310 1.981; H 1.081 -2.647 -0.584; H 2.387 -1.495 -0.322; H 2.066 -2.752 0.877; H -0.144 -1.694 1.398; H 0.707 0.337 2.551; H 1.863 -0.990 2.687; H 2.161 0.318 1.545"}}, {"species": "propene", "name": "propene", "formula": "C3H6", "smiles": "C=CC", "spin": "singlet"}], "run_times": ["search over shapes, conformers and spins, with the learned potential OrbMol-v2, 3 runs (9 to 31 atoms): 18 to 154 s each on 4 vCPUs (AMD EPYC).", "PBE0-D3(BJ) relaxations and vibrations, in the DFT code (31 atoms): 116 s on 16 vCPUs (AMD EPYC).", "single points in four functionals, with PBE0's charges and bond orders, in the DFT code, 2 runs (31 atoms): 111 to 129 s each on 16 vCPUs (AMD EPYC).", "PBE0-D3(BJ) relaxations and vibrations, in the DFT code (22 atoms): 116 s on 8 vCPUs (AMD EPYC).", "single points in four functionals, with PBE0's charges and bond orders, in the DFT code (22 atoms): 86 s on 8 vCPUs (AMD EPYC).", "PBE0-D3(BJ) relaxations and vibrations, in the DFT code (9 atoms): 12 s on 4 vCPUs (AMD EPYC).", "single points in four functionals, with PBE0's charges and bond orders, in the DFT code (9 atoms): 27 s on 4 vCPUs (AMD EPYC).", "CCSD(T) in a triple-zeta basis, and MP2 in a quadruple-zeta one, in the DFT code, 2 runs (31 atoms): 32 to 35 s each on one H200.", "CCSD(T) in a triple-zeta basis, and MP2 in a quadruple-zeta one, in the DFT code (22 atoms): 331 s on 16 vCPUs (AMD EPYC).", "CCSD(T) in a triple-zeta basis, and MP2 in a quadruple-zeta one, in the DFT code (9 atoms): 7 s on 8 vCPUs (AMD EPYC).", "search for the saddle point, with the learned potential OrbMol-v2 (31 atoms): 865 s on 4 vCPUs (AMD EPYC).", "PBE0-D3(BJ) saddle search and vibrations, in the DFT code (31 atoms): 279 s on 16 vCPUs (AMD EPYC)."]}